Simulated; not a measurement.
{"formula": "InCrF5", "space_group": "Immm", "property": "band gap and magnetic moments under pressure", "method": {"name": "r²SCAN+U (U = 1 eV on Cr), from cells of slightly less and more volume with the shape and atoms relaxed, at 0 K", "program": "dft", "known_error": "In our tests of r²SCAN on nine mostly stiff crystals without moments, the gap's dE/d ln V was on average 1.0 eV from the measured one and its dE/dP 7 meV per GPa, though a soft crystal's error per GPa can be many times that, and those tests say nothing of a magnet's slopes."}, "notes": ["The remaining notes are on the crystal's structure and ground state.", "In our tests on five chlorides and bromides, the gap in r²SCAN with a U was up to 1.5 eV too narrow. We have tested no fluoride, whose gap may be several eV too narrow.", "r²SCAN+U can choose the wrong magnetic order, or give one to a crystal that really has none."], "caution": "Some of these results are doubtful; see the notes after them.", "structure": {"cell": {"a": 4.028, "b": 6.583, "c": 8.017}, "sites": [["In", "2a", 0, 0, 0], ["Cr", "2c", 0.5, 0.5, 0], ["F", "2b", 0, 0.5, 0.5], ["F", "4g", 0, 0.3137, 0], ["F", "4i", 0, 0, 0.2594]], "relaxed_in": "r²SCAN+U (U = 1 eV on Cr)", "starting_structure": "a calculated one from the Alexandria database"}, "values": {"gap_slope_with_pressure_meV_per_GPa": null, "gap_slope_with_log_volume_eV": null, "least_direct_gap_slope_with_log_volume_eV": null, "log_moment_slope_with_log_volume": null, "hydrostatic_bulk_modulus_GPa": null}, "ground_state": {"method": "r²SCAN+U", "program": "dft", "energy_above_hull_meV_per_atom": 133, "band_gap_eV": 1.87, "magnetic_order": "antiferromagnetic"}, "notes_on_the_results": {"notes": ["The atoms move on by up to 0.35 Å once they are relaxed more tightly, even with no strain, so the numbers that follow may be far off, and don't count as results. With 2% less and more volume (steps of 0.02 in ln V), and the shape and atoms relaxed, in the same magnetic order, the pressure changes by +1.54 and −1.35 GPa, which is a bulk modulus of 72.3 GPa. Each 1% of volume changes a by 0.24%, b by 0.57% and c by 0.19%. The r²SCAN+U gap changes by +6 meV when squeezed and by −4 meV when stretched, so dE/d ln V is −0.26 eV and dE/dP is 3.6 meV per GPa. The least direct gap changes by +10 meV when squeezed and by −8 meV when stretched, so its dE/d ln V is −0.44 eV and its dE/dP is 6.1 meV per GPa. The integral of the spin density's size, which is 0.58 μB per atom, changes by −0.11% when squeezed and by +0.10% when stretched, so d ln m/d ln V is 0.05.", "A small strain leads to a lower energy, so the structure may be unstable, and these results are for it with its symmetry kept."]}, "run_times": {"this_property": ["r²SCAN+U relaxation in a fixed cell, 7 runs (14 atoms, 175 k-points, spin-polarised): from 32 s (2 steps) to 1.8 min (8 steps) on 16 vCPUs (Intel Xeon), summing to 7.4 min.", "r²SCAN+U single point with band energies, 3 runs (14 atoms, 175 k-points, spin-polarised): from 19 s (bands at 53 k-points) to 23 s (bands at 60 k-points) on 16 vCPUs (Intel Xeon), summing to 62 s.", "Together these used 2.2 vCPU-hours."]}}